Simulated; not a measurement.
{"formula": "Ba3Sr3Zn4", "space_group": "Amm2", "property": "Bader charges", "method": {"name": "r²SCAN, with Bader's analysis of the density", "program": "our DFT code", "known_error": "In our tests on over 100 crystals, our DFT code's and VASP's mean charges of an element differed by 0.01 e in the median, and by about 0.3 e at most, in perchlorates, where our DFT code's match a calculation with all the electrons."}, "notes": ["Sites are numbered by element in the order of the structure's list, and are given only where an element's atoms differ by 0.05 e or more.", "A Bader charge is not an oxidation state: in a salt it's usually smaller, and in an alloy it also counts how the atoms share the space.", "Our own script averages the atoms' charges, and gives any maximum of the density on a bond between two like atoms of a non-metal or metalloid to those atoms.", "Electrons between the atoms, as in an electride, count as an atom's unless the density has a maximum there.", "The remaining notes are on the crystal's structure and ground state.", "r²SCAN can give a metal moments that are too large, or that the real one lacks, and can choose the wrong order."], "caution": "The crystal's structure or ground state is in some doubt; see the notes after the results.", "structure": {"cell": {"a": 5.341, "b": 11.824, "c": 11.99}, "sites": [["Ba", "2a", 0, 0, 0], ["Ba", "4d", 0, 0.173, 0.33], ["Sr", "2a", 0, 0, 0.6573], ["Sr", "4e", 0.5, 0.2473, 0.5806], ["Zn", "2b", 0.5, 0, 0.2243], ["Zn", "2b", 0.5, 0, 0.4399], ["Zn", "4e", 0.5, 0.1058, 0.8249]], "relaxed_in": "r²SCAN", "starting_structure": "a calculated one from the Alexandria database"}, "values": {"mean_charges_e": {"Ba": 0.93, "Sr": 0.96, "Zn": -1.32}, "charges_of_unlike_sites_e": {"Sr1": 1.16, "Sr2": 0.86, "Zn1": -1.27, "Zn2": -1.35, "Zn3": -1.33}, "mean_basin_volumes_Å3": {"Ba": 36.5, "Sr": 30.8, "Zn": 42.2}, "electrons_outside_the_atoms_per_formula_unit": 0.37}, "ground_state": {"method": "r²SCAN", "program": "our DFT code", "energy_above_hull_meV_per_atom": 58, "magnetic_order": "ferromagnetic", "kind_of_order_is_decided_in_this_method": false}, "notes_on_the_results": {"notes": ["The density has maxima away from the nuclei, whose 0.37 electrons per formula unit belong to no atom.", "The basins leave out 2% of the cell, where the density is under 0.001 electrons per bohr³ or belongs to no atom.", "The remaining notes are on the crystal's structure and ground state.", "The magnetic order is undecided, since a rougher run with opposed spins, which are slight within the atomic spheres, ended near or below parallel spins and wasn't followed up.", "A distortion to a lower symmetry strains the crystal by up to 0.2% and shifts atoms by up to 0.02 Å, which is averaged out in the structure that is given."]}, "run_times": {"this_property": ["Our DFT code, r²SCAN single point with Bader charges (10 atoms, 252 k-points, spin-polarised): 19 min on 16 vCPUs (AMD EPYC)."]}}